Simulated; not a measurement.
{"material": "amorphous Si₂Ta₂O₉ on SiGe₃", "family": "amorphous insulators on silicon, germanium and other cubic channels", "design": {"channel": "SiGe3", "host": "Ta", "guest": "Si", "share": 0.5, "nitrogen": 0}, "what": "one cell of amorphous Si₂Ta₂O₉", "formula": "Ta16O72Si16", "method": "Quenched from the melt with the learned potential PET-MAD, which also gave the vibrations, and relaxed with its cell in r²SCAN (our DFT code). The gap with vibrations is from one snapshot, so its difference from the gap at rest is noisy. A gap is at Γ. It passes over one filled level for every 20 anions, and up to as many empty ones that are spread over fewer than ten atoms. The optical permittivity is from r²SCAN in VASP.", "check_against_measurements": {"summary": "This method failed its check, against internal photoemission from one group on 12 channels and photoemission from seven groups on silicon. Between channels, a change in the insulator's conduction edge over the channel's valence edge was 0.68 eV off (root mean square), where 0.5 was allowed and predicting no change gives 0.70. A change of insulator was 0.69 eV off for electrons, against 0.64, and 0.87 for holes, against 0.92. Without silica, both were about twice as far off as predicting no change. Against internal photoemission, the conduction edges of insulators other than silica lay 0.5 eV too low on silicon, on average, and 0.5 eV too high on germanium. Barriers for holes were 0.7 eV too high on average, and Al₂O₃'s and HfO₂'s on silicon 0.9 to 2.3 eV too high. Nine of the alloy channels weren't compared, SiGe among them. The channel's gap, which the barrier for electrons subtracts, is unchecked, as are the density, the permittivity and the bonds.", "properties": {}}, "caveats": ["By our own rule, a cell is partly crystallised if its cations' strongest Bragg peak is over half a perfect crystal's. Glassy ones have 0.15 to 0.4 of it, and some lie between.", "The hybrid's gaps of these glasses can miss those of real films by about 2 eV either way. Silica's is 9.9 eV against a measured 8.9 (Afanas'ev and Stesmans, 2000)."], "quench_ps": 13.8, "partly_crystallised": false, "density_g_cm3": 4.342, "optical_permittivity_zz": 2.848, "gap_ev": {"r2scan": 4.243, "hse06": 5.34, "dielectric_dependent_pbe0": 7.083, "dielectric_dependent_pbe0_with_vibrations": 6.873}, "cations": {"Si": {"anions_around": 4.0, "median_bond_angstrom": 1.62}, "Ta": {"anions_around": 5.125, "median_bond_angstrom": 1.929}}, "largest_force_left_ev_angstrom": 0.023, "structure_from_learned_potential": {"lattice_angstrom": [[11.933, 0.0, 0.0], [0.0, 11.933, 0.0], [0.0, 0.0, 11.933]], "sites_fractional": [["O", 0.1215, 0.2625, 0.2963], ["O", 0.5314, 0.4123, 0.7962], ["Ta", 0.7066, 0.8807, 0.972], ["O", 0.9096, 0.6647, 0.9908], ["Si", 0.4741, 0.4624, 0.6807], ["O", 0.0244, 0.398, 0.7567], ["O", 0.1575, 0.4259, 0.5679], ["O", 0.4924, 0.9369, 0.7213], ["O", 0.2255, 0.4672, 0.1961], ["O", 0.78, 0.2296, 0.8691], ["O", 0.8633, 0.8789, 0.0061], ["O", 0.788, 0.4769, 0.8029], ["Ta", 0.8756, 0.3509, 0.7945], ["O", 0.7274, 0.5384, 0.0159], ["O", 0.0002, 0.9798, 0.5823], ["Ta", 0.4152, 0.8777, 0.8443], ["Si", 0.277, 0.3699, 0.5353], ["O", 0.3073, 0.2708, 0.1168], ["Ta", 0.2668, 0.3142, 0.2675], ["O", 0.0276, 0.7702, 0.6382], ["Ta", 0.6725, 0.7535, 0.2349], ["O", 0.64, 0.9818, 0.0786], ["Si", 0.821, 0.0952, 0.868], ["Si", 0.6718, 0.126, 0.5326], ["O", 0.7329, 0.4674, 0.4326], ["Ta", 0.4863, 0.9685, 0.1328], ["O", 0.177, 0.0642, 0.4696], ["O", 0.3522, 0.461, 0.9048], ["O", 0.2472, 0.7246, 0.2089], ["O", 0.5444, 0.8402, 0.2282], ["O", 0.2083, 0.0927, 0.7038], ["O", 0.0997, 0.845, 0.1008], ["O", 0.2687, 0.2372, 0.5457], ["Si", 0.2885, 0.1025, 0.811], ["O", 0.6003, 0.0585, 0.4403], ["O", 0.331, 0.9041, 0.1278], ["Ta", 0.8403, 0.2547, 0.0444], ["Si", 0.3611, 0.2024, 0.0119], ["O", 0.9355, 0.4035, 0.3795], ["O", 0.5301, 0.4593, 0.0338], ["O", 0.9272, 0.1601, 0.4338], ["Si", 0.0362, 0.8574, 0.5349], ["Si", 0.9335, 0.6727, 0.6516], ["O", 0.4113, 0.0657, 0.5617], ["Si", 0.2214, 0.9504, 0.4097], ["O", 0.9494, 0.8198, 0.4357], ["O", 0.8965, 0.6619, 0.7781], ["Si", 0.2146, 0.8578, 0.1783], ["O", 0.727, 0.773, 0.3872], ["O", 0.8678, 0.1041, 0.9986], ["O", 0.0371, 0.6328, 0.1544], ["O", 0.3624, 0.4006, 0.635], ["Ta", 0.6027, 0.3684, 0.4411], ["Ta", 0.2959, 0.5887, 0.8335], ["O", 0.904, 0.2325, 0.191], ["O", 0.165, 0.8543, 0.4894], ["O", 0.5558, 0.4551, 0.572], ["O", 0.7265, 0.0006, 0.8595], ["O", 0.6902, 0.7632, 0.0787], ["Ta", 0.1845, 0.6029, 0.1328], ["O", 0.4198, 0.5806, 0.7268], ["O", 0.7842, 0.0608, 0.5654], ["O", 0.4909, 0.254, 0.4443], ["Ta", 0.6527, 0.4646, 0.1442], ["Si", 0.1803, 0.1433, 0.5793], ["O", 0.1702, 0.9291, 0.2848], ["O", 0.7016, 0.7466, 0.8687], ["O", 0.7039, 0.3128, 0.085], ["O", 0.4584, 0.2742, 0.9523], ["O", 0.8839, 0.6179, 0.3699], ["Ta", 0.9245, 0.1165, 0.6135], ["O", 0.8587, 0.2684, 0.664], ["Si", 0.0861, 0.4801, 0.6679], ["Si", 0.4837, 0.0693, 0.6731], ["O", 0.9267, 0.3518, 0.9602], ["Si", 0.8455, 0.7306, 0.4374], ["O", 0.9922, 0.5567, 0.6103], ["Si", 0.4762, 0.403, 0.9227], ["O", 0.2177, 0.6157, 0.9793], ["O", 0.4149, 0.1331, 0.7709], ["O", 0.5129, 0.8714, 0.9615], ["Ta", 0.9682, 0.2607, 0.3311], ["O", 0.0605, 0.2015, 0.5978], ["O", 0.1742, 0.5563, 0.7438], ["Ta", 0.9508, 0.7752, 0.0965], ["O", 0.8, 0.4674, 0.2214], ["O", 0.4981, 0.0631, 0.2514], ["O", 0.7023, 0.2514, 0.485], ["O", 0.8508, 0.7813, 0.2112], ["O", 0.421, 0.0854, 0.0408], ["O", 0.3019, 0.3992, 0.4037], ["O", 0.6015, 0.1304, 0.6511], ["Si", 0.8345, 0.4945, 0.3498], ["O", 0.3374, 0.7443, 0.835], ["O", 0.2612, 0.1814, 0.9172], ["Ta", 0.4471, 0.0972, 0.4045], ["O", 0.3542, 0.9603, 0.3913], ["O", 0.3336, 0.1875, 0.3213], ["O", 0.5845, 0.394, 0.2819], ["O", 0.6229, 0.6069, 0.2244], ["O", 0.2951, 0.9736, 0.8616], ["O", 0.9156, 0.0828, 0.7727], ["Ta", 0.7921, 0.6206, 0.896], ["O", 0.8288, 0.6983, 0.5692]]}, "structure_after_r2scan": {"lattice_angstrom": [[12.091, 0.051, 0.102], [0.051, 12.182, -0.093], [0.102, -0.093, 11.677]], "sites_fractional": [["O", 0.126, 0.2748, 0.2918], ["O", 0.5342, 0.4139, 0.7977], ["Ta", 0.7126, 0.8777, 0.967], ["O", 0.9062, 0.6568, 0.9952], ["Si", 0.4729, 0.4599, 0.6835], ["O", 0.0147, 0.406, 0.7521], ["O", 0.1623, 0.425, 0.5754], ["O", 0.4906, 0.9318, 0.7148], ["O", 0.2322, 0.474, 0.2075], ["O", 0.7733, 0.2295, 0.8656], ["O", 0.8652, 0.8725, 0.0012], ["O", 0.7865, 0.4787, 0.7977], ["Ta", 0.8709, 0.3523, 0.7906], ["O", 0.721, 0.5396, 0.0115], ["O", 0.9937, 0.9806, 0.571], ["Ta", 0.4134, 0.8726, 0.8403], ["Si", 0.2797, 0.3664, 0.5444], ["O", 0.3199, 0.2764, 0.1201], ["Ta", 0.2726, 0.3198, 0.2718], ["O", 0.0236, 0.7787, 0.6382], ["Ta", 0.6688, 0.7534, 0.2351], ["O", 0.6383, 0.9733, 0.0765], ["Si", 0.8098, 0.0965, 0.8645], ["Si", 0.6707, 0.1253, 0.528], ["O", 0.7328, 0.4597, 0.4333], ["Ta", 0.484, 0.9623, 0.1276], ["O", 0.1775, 0.0658, 0.4761], ["O", 0.3537, 0.4615, 0.9066], ["O", 0.2441, 0.7334, 0.2198], ["O", 0.5418, 0.8385, 0.2275], ["O", 0.2139, 0.092, 0.7113], ["O", 0.0997, 0.8423, 0.1003], ["O", 0.2649, 0.2373, 0.5522], ["Si", 0.2941, 0.0973, 0.8186], ["O", 0.5971, 0.0618, 0.435], ["O", 0.3297, 0.9009, 0.121], ["Ta", 0.8336, 0.2534, 0.0422], ["Si", 0.3702, 0.2024, 0.0144], ["O", 0.9355, 0.4069, 0.373], ["O", 0.5271, 0.4588, 0.0375], ["O", 0.9382, 0.171, 0.4338], ["Si", 0.0323, 0.8587, 0.529], ["Si", 0.9391, 0.6764, 0.6505], ["O", 0.413, 0.0714, 0.5637], ["Si", 0.2201, 0.9556, 0.4093], ["O", 0.9491, 0.8129, 0.4303], ["O", 0.9022, 0.6593, 0.7797], ["Si", 0.2131, 0.8602, 0.1763], ["O", 0.727, 0.772, 0.3889], ["O", 0.8534, 0.1028, 0.9981], ["O", 0.0418, 0.6354, 0.1562], ["O", 0.365, 0.3917, 0.6453], ["Ta", 0.6014, 0.3657, 0.4409], ["Ta", 0.2972, 0.5885, 0.8383], ["O", 0.9044, 0.236, 0.1876], ["O", 0.1603, 0.8584, 0.4828], ["O", 0.5516, 0.4547, 0.5703], ["O", 0.7217, 0.9986, 0.857], ["O", 0.6917, 0.7631, 0.0767], ["Ta", 0.1896, 0.6077, 0.1459], ["O", 0.4184, 0.577, 0.7262], ["O", 0.7859, 0.065, 0.5506], ["O", 0.4921, 0.2538, 0.4413], ["Ta", 0.6504, 0.4667, 0.1441], ["Si", 0.1807, 0.1438, 0.5885], ["O", 0.1714, 0.9411, 0.2804], ["O", 0.7049, 0.7453, 0.8631], ["O", 0.7005, 0.3162, 0.0845], ["O", 0.4618, 0.2749, 0.9494], ["O", 0.8767, 0.6144, 0.3668], ["Ta", 0.923, 0.1175, 0.6069], ["O", 0.8574, 0.2671, 0.6588], ["Si", 0.0872, 0.4856, 0.6715], ["Si", 0.487, 0.0632, 0.6744], ["O", 0.9208, 0.3457, 0.9546], ["Si", 0.8447, 0.7282, 0.4353], ["O", 0.0071, 0.5678, 0.6055], ["Si", 0.4751, 0.4027, 0.9247], ["O", 0.2305, 0.621, 0.9913], ["O", 0.4201, 0.1244, 0.7785], ["O", 0.5092, 0.8681, 0.9586], ["Ta", 0.974, 0.267, 0.3254], ["O", 0.0607, 0.1958, 0.6136], ["O", 0.1725, 0.5539, 0.7557], ["Ta", 0.9528, 0.77, 0.0951], ["O", 0.7967, 0.468, 0.2166], ["O", 0.4936, 0.0574, 0.2488], ["O", 0.698, 0.2497, 0.4848], ["O", 0.8514, 0.7784, 0.2097], ["O", 0.4276, 0.0862, 0.0408], ["O", 0.3101, 0.3982, 0.4125], ["O", 0.6045, 0.1207, 0.6526], ["Si", 0.8315, 0.4921, 0.3478], ["O", 0.3375, 0.7417, 0.8308], ["O", 0.2671, 0.1786, 0.9258], ["Ta", 0.4441, 0.0993, 0.4031], ["O", 0.3515, 0.9639, 0.3929], ["O", 0.3305, 0.1902, 0.3252], ["O", 0.5819, 0.398, 0.2811], ["O", 0.6216, 0.6095, 0.2246], ["O", 0.2978, 0.9702, 0.8661], ["O", 0.9048, 0.0812, 0.7672], ["Ta", 0.7916, 0.62, 0.8942], ["O", 0.8331, 0.6968, 0.5703]]}, "run_times": ["r²SCAN and HSE06 on the channel's crystal in our DFT code (8 atoms): 227 s on 16 vCPUs (AMD EPYC).", "melt, quench and vibrations of the glass with PET-MAD, 6 runs (104 atoms): 1,718 to 2,191 s each on 4 vCPUs (AMD EPYC).", "r²SCAN relaxation of the glass in our DFT code, 6 runs (104 atoms): 182 to 539 s each on 16 vCPUs (AMD EPYC, Intel Xeon).", "levels of the glass in our DFT code, once with HSE06 and twice with dielectric-dependent PBE0, 6 runs (104 atoms): 229 to 577 s each on 16 vCPUs (AMD EPYC, Intel Xeon).", "melt and quench of the insulator on the channel with PET-MAD, 10 runs (234 atoms): 808 to 2,080 s each on 16 vCPUs (AMD EPYC).", "r²SCAN relaxation of the stack in our DFT code, 10 runs (234 atoms): 269 to 484 s each on 16 vCPUs (AMD EPYC, Intel Xeon)."]}